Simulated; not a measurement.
{"material": "La on AlGaAs₂(001)", "family": "semiconductors under one contact", "design": {"semiconductor": "AlGaAs2", "face": "(001)", "contact": "La"}, "name": "La on AlGaAs₂(001)", "semiconductor": "AlGaAs2", "semiconductor_face": "(001)", "contact": "La", "contact_structure": "fcc", "contact_space_group": "Fm-3m", "spin": "none, so any magnetic order is left out", "terminating_element": null, "segregated_element": null, "method": "Periodic cells of alternating semiconductor and contact, each with two interfaces and its own orientation of the contact, which takes the strain. The learned potential PET-MAD chose each cell's endings and arrangement. Our DFT code then relaxed all but the semiconductor's middle in r²SCAN (PAW, 480 eV). A barrier joins r²SCAN's Fermi level to the bulk's HSE06 band edges through the electrostatic potential in that middle, with spin–orbit coupling in the valence edge. It and the interface energy are means of the cell's two interfaces. The interface energy is against the bulk semiconductor and the strained contact, whose strain energy is the learned potential's, at the chemical potentials given, which are in the middle of any range that is left free, and against the pure element for any added atoms. That with no reservoir has each cell at the potentials that favour it least, of those that the two crystals allow with the difference between the two mixed elements held as given. A relaxation has settled once its forces are under 0.12 eV/Å and the next step promises under 0.03 eV, or once they are under 0.35 eV/Å and two steps have gained under 0.03 eV.", "check_against_measurements": {"summary": "The calculated electron barriers were compared with 84 published values, for cleanly laid metals and a few silicides on 16 semiconductors, and their difference between two semiconductors under one contact was 0.42 eV off (root mean square), or 0.38 eV without two partly finished cases. Diamond, SiC, GaN and ZnO were then set aside, as their barriers had been 0.6 to 1.2 eV off in separate checks of changing the contact, and on the other eleven it was 0.30 eV off, against 0.58 eV for predicting none, with barriers that were 0.16 eV too low on average, and nearly 0.4 eV on ZnS, ZnTe and CdTe. The difference between two contacts on one III–V crystal was worse than predicting none, and so was that between two nitrides or other such compounds on Si or Ge. On Ge, counting a later comparison, six of the seven contacts that were calculated under 0.35 eV measure 0.49 to 0.60. The ordered alloys, InAs, GaSb, AlSb, AlP, BP, BAs, BeTe, CdSe, the polar faces of CdS, compound contacts on any of these but Si and Ge, hole barriers, interface energies and the effect of changing the face are unchecked.", "properties": {"electron barrier": {"bar": "missed, with an error in a change of 0.42 eV, against a bar of 0.40 and 1.50 for predicting no change, once two partly finished cases are counted", "least_change_taken_as_resolved": "0.45 eV"}}, "failed": {"a barrier's change between two contacts on one III–V crystal": "an error in a change of 0.22 eV, against a bar of 0.40 and 0.17 for predicting no change", "a barrier's change between two nitrides or other such compounds on Si or Ge": "an error in a change of 0.36 eV, against a bar of 0.40 and 0.26 for predicting no change"}}, "notes": ["arsenic's chemical potential is against its layers as r²SCAN relaxed them, which lie much further apart than in grey arsenic", "every interface is clean and at 0 K; the search lets the outer 3 to 4 Å of each crystal mix, which for a reactive metal can take up most or all of the contact, as that may be only 11 Å thick", "the search is short and can miss the lowest arrangement, and the barriers have no image lowering or band bending", "the k-mesh is shifted to leave out the zone's centre, so states at a band's very edge aren't sampled; a negative barrier means that the Fermi level lies in the band, and its size is rough", "VASP supplied the band edges' small steps from the k-mesh to the true extrema, and the spin–orbit shift", "the two mixed elements' chemical potentials differ as the energies of formation of AlAs and GaAs do, or as nearly as the contact allows", "AlGaAs₂ is an ordered crystal, which stands for the alloy with equal parts", "a parent compound's calculated gap is 0.2 to 0.4 eV too narrow, so this crystal's is probably narrower than the real alloy's"], "caution": "Some of these results are doubtful; see the notes after them.", "electron_barrier_eV": 0.34, "hole_barrier_eV": 1.4, "hse06_band_gap_eV": 1.74, "interface_energy_J_per_m2": -3.17, "interface_energy_with_no_reservoir_J_per_m2": -2.84, "values_are": "means over the cells", "cells_without_a_result": 0, "barrier_standard_error_eV": 0.12, "barrier_standard_error_is": "from these cells' scatter", "chemical_potentials_against_the_elements_eV": {"Al": -0.79, "Ga": -0.45, "As": -0.45, "La": 0.0}, "cells": [{"contact_face": "(110)", "contact_strains_percent": [1.9, -3.9], "area_angstrom2": 96.7, "formula": "Al23As56Ga24La34", "electron_barrier_eV": 0.47, "hole_barrier_eV": 1.27, "interface_energy_J_per_m2": -3.19, "k_mesh": [4, 4, 1], "largest_force_eV_per_angstrom": 0.119, "relaxation_settled": true, "thickest_mixed_layer_angstrom": 7.0, "contact_atoms": 34, "contact_atoms_over_3.6_angstrom_from_the_semiconductors": 0, "structure_from_the_learned_potential": {"lattice_angstrom": [[4.015, 8.029, 0.0], [-8.029, 8.029, 0.0], [-0.779, 6.616, 36.589]], "species": ["As", "As", "La", "La", "La", "As", "La", "As", "La", "Al", "As", "As", "La", "Al", "Al", "La", "Al", "La", "Al", "La", "La", "As", "As", "As", "As", "As", "As", "Ga", "Ga", "Ga", "Ga", "Ga", "Ga", "As", "As", "As", "As", "As", "As", "Al", "Al", "Al", "Al", "Al", "Al", "As", "As", "As", "As", "As", "As", "Ga", "Ga", "Ga", "Ga", "Ga", "Ga", "As", "As", "As", "As", "As", "As", "Al", "Al", "Al", "Al", "Al", "Al", "As", "As", "As", "As", "As", "As", "Ga", "Ga", "Ga", "Ga", "Ga", "Ga", "As", "As", "As", "As", "As", "As", "Al", "Al", "Al", "Al", "Al", "Al", "As", "As", "As", "As", "As", "Ga", "As", "La", "La", "Ga", "Ga", "Ga", "La", "Ga", "La", "As", "As", "As", "As", "La", "La", "La", "La", "As", "Ga", "La", "As", "As", "As", "La", "La", "La", "La", "La", "La", "La", "La", "La", "La", "La", "La", "La", "La", "La"], "cartesian_positions_angstrom": [[-2.586, 4.58, -15.872], [1.506, 6.595, -16.23], [-4.342, 10.016, -14.364], [-0.626, 5.567, -13.713], [-0.642, 12.662, -13.604], [-2.859, 7.552, -13.477], [-0.102, 1.554, -12.329], [1.555, 3.717, -13.311], [-4.53, 13.949, -13.864], [-5.634, 7.391, -12.329], [-2.479, 3.48, -11.952], [-3.046, 11.437, -12.151], [-0.71, 9.357, -12.167], [1.498, 7.332, -11.696], [-3.741, 9.126, -11.203], [-2.172, 6.252, -10.586], [3.94, 6.716, -10.925], [-5.956, 12.177, -10.236], [-2.237, 1.618, -10.04], [-5.9, 8.047, -9.177], [-1.88, 12.171, -9.531], [-4.085, 14.053, -8.535], [0.136, 5.967, -8.742], [-0.161, 9.926, -8.628], [-3.99, 10.188, -8.612], [-0.089, 2.068, -8.842], [-3.919, 6.021, -8.322], [0.028, 7.899, -7.241], [-0.058, 4.06, -7.25], [3.856, 8.131, -7.127], [0.111, 11.948, -7.042], [-4.103, 12.038, -6.985], [-3.852, 8.129, -6.966], [-1.991, 12.039, -5.686], [-6.048, 8.06, -5.727], [1.896, 4.008, -5.674], [1.941, 8.041, -5.679], [-1.938, 3.99, -5.661], [-1.872, 8.03, -5.641], [-2.007, 10.037, -4.256], [-6.022, 6.022, -4.256], [-6.022, 10.037, -4.256], [2.007, 6.022, -4.256], [2.007, 10.037, -4.256], [-2.007, 6.022, -4.256], [0.0, 10.037, -2.844], [-4.015, 6.022, -2.844], [-4.015, 10.037, -2.844], [-4.015, 14.051, -2.844], [0.0, 2.007, -2.844], [0.0, 6.022, -2.844], [0.0, 12.044, -1.422], [-4.015, 8.029, -1.422], [-4.015, 12.044, -1.422], [0.0, 0.0, -1.422], [0.0, 4.015, -1.422], [0.0, 8.029, -1.422], [-2.007, 12.044, 0.0], [-6.022, 8.029, 0.0], [2.007, 4.015, 0.0], [2.007, 8.029, 0.0], [-2.007, 4.015, 0.0], [-2.007, 8.029, 0.0], [-2.007, 10.037, 1.411], [-6.022, 6.022, 1.411], [-6.022, 10.037, 1.411], [2.007, 6.022, 1.411], [2.007, 10.037, 1.411], [-2.007, 6.022, 1.411], [0.0, 10.037, 2.822], [-4.015, 6.022, 2.822], [-4.015, 10.037, 2.822], [-4.015, 14.051, 2.822], [0.0, 2.007, 2.822], [0.0, 6.022, 2.822], [0.0, 12.044, 4.245], [-4.015, 8.029, 4.245], [-4.015, 12.044, 4.245], [0.0, 0.0, 4.245], [0.0, 4.015, 4.245], [0.0, 8.029, 4.245], [-2.01, 12.077, 5.744], [-6.029, 8.004, 5.651], [2.013, 4.018, 5.658], [2.014, 7.982, 5.649], [-2.018, 4.036, 5.765], [-2.002, 8.019, 5.641], [-6.129, 10.016, 6.984], [1.928, 6.007, 7.074], [2.023, 9.942, 7.055], [-1.904, 9.991, 7.046], [-2.055, 6.131, 7.163], [-5.971, 6.092, 7.174], [-4.057, 9.954, 8.36], [0.002, 2.089, 8.528], [-0.009, 5.944, 8.612], [-4.085, 14.139, 8.598], [0.082, 9.944, 8.545], [-2.916, 11.998, 9.166], [-4.056, 6.18, 8.73], [-2.135, 4.016, 9.79], [-6.036, 11.931, 9.932], [0.822, 7.852, 9.923], [-4.598, 8.368, 10.239], [-7.316, 8.892, 10.591], [-1.862, 9.698, 10.846], [3.02, 7.029, 10.844], [-1.9, 13.816, 11.262], [-0.372, 7.307, 12.317], [0.059, 11.635, 12.11], [-3.91, 11.68, 12.13], [0.189, 3.18, 12.541], [1.87, 9.263, 12.656], [2.08, 5.398, 13.443], [-5.272, 9.229, 13.177], [-2.118, 5.392, 13.646], [-4.774, 6.351, 14.51], [-1.931, 8.634, 13.823], [-2.073, 11.582, 14.424], [2.756, 7.848, 15.267], [-0.903, 5.58, 16.526], [-5.221, 10.35, 16.02], [-6.703, 7.124, 16.47], [-0.165, 2.695, 15.686], [-3.156, 8.034, 16.615], [-5.843, 13.268, 17.086], [0.002, 8.548, 16.157], [-5.949, 9.948, 19.125], [-0.687, 6.87, 19.4], [-2.884, 10.979, 17.849], [2.61, 8.476, 18.438], [-3.693, 4.677, 17.325], [-5.703, 13.448, 20.805], [-0.196, 10.27, 20.325], [-6.282, 6.173, 20.148], [-0.581, 3.699, 19.407], [-3.356, 8.185, 21.348]]}, "structure_relaxed_in_r2scan": {"lattice_angstrom": [[4.015, 8.029, 0.0], [-8.029, 8.029, 0.0], [-0.697, 6.52, 36.608]], "species": ["As", "As", "La", "La", "La", "As", "La", "As", "La", "Al", "As", "As", "La", "Al", "Al", "La", "Al", "La", "Al", "La", "La", "As", "As", "As", "As", "As", "As", "Ga", "Ga", "Ga", "Ga", "Ga", "Ga", "As", "As", "As", "As", "As", "As", "Al", "Al", "Al", "Al", "Al", "Al", "As", "As", "As", "As", "As", "As", "Ga", "Ga", "Ga", "Ga", "Ga", "Ga", "As", "As", "As", "As", "As", "As", "Al", "Al", "Al", "Al", "Al", "Al", "As", "As", "As", "As", "As", "As", "Ga", "Ga", "Ga", "Ga", "Ga", "Ga", "As", "As", "As", "As", "As", "As", "Al", "Al", "Al", "Al", "Al", "Al", "As", "As", "As", "As", "As", "Ga", "As", "La", "La", "Ga", "Ga", "Ga", "La", "Ga", "La", "As", "As", "As", "As", "La", "La", "La", "La", "As", "Ga", "La", "As", "As", "As", "La", "La", "La", "La", "La", "La", "La", "La", "La", "La", "La", "La", "La", "La", "La"], "cartesian_positions_angstrom": [[-2.697, 4.645, -15.934], [1.438, 6.74, -16.232], [-4.236, 10.168, -14.558], [-0.678, 5.569, -13.694], [-0.675, 12.665, -13.593], [-3.021, 7.534, -13.436], [-0.099, 1.561, -12.285], [1.531, 3.71, -13.397], [-4.566, 13.967, -13.879], [-5.751, 7.276, -12.312], [-2.472, 3.465, -11.974], [-3.159, 11.436, -12.087], [-0.807, 9.337, -12.206], [1.482, 7.368, -11.658], [-3.851, 9.034, -11.382], [-2.217, 6.206, -10.574], [3.937, 6.749, -10.936], [-5.905, 12.128, -10.325], [-2.269, 1.659, -10.025], [-5.871, 8.024, -9.202], [-1.876, 12.18, -9.549], [-4.088, 14.038, -8.543], [0.164, 5.946, -8.748], [-0.18, 9.926, -8.592], [-3.95, 10.168, -8.571], [-0.099, 2.046, -8.842], [-3.919, 6.018, -8.252], [0.033, 7.879, -7.258], [-0.065, 4.041, -7.269], [3.841, 8.111, -7.138], [0.097, 11.922, -6.997], [-4.122, 12.018, -6.985], [-3.852, 8.155, -6.931], [-2.015, 12.038, -5.666], [-6.058, 8.06, -5.721], [1.886, 4.016, -5.66], [1.935, 8.035, -5.672], [-1.935, 3.989, -5.646], [-1.86, 8.028, -5.634], [-2.007, 10.037, -4.256], [-6.022, 6.022, -4.256], [-6.022, 10.037, -4.256], [2.007, 6.022, -4.256], [2.007, 10.037, -4.256], [-2.007, 6.022, -4.256], [0.0, 10.037, -2.844], [-4.015, 6.022, -2.844], [-4.015, 10.037, -2.844], [-4.015, 14.051, -2.844], [0.0, 2.007, -2.844], [0.0, 6.022, -2.844], [0.0, 12.044, -1.422], [-4.015, 8.029, -1.422], [-4.015, 12.044, -1.422], [0.0, 0.0, -1.422], [0.0, 4.015, -1.422], [0.0, 8.029, -1.422], [-2.007, 12.044, 0.0], [-6.022, 8.029, 0.0], [2.007, 4.015, 0.0], [2.007, 8.029, 0.0], [-2.007, 4.015, 0.0], [-2.007, 8.029, 0.0], [-2.007, 10.037, 1.411], [-6.022, 6.022, 1.411], [-6.022, 10.037, 1.411], [2.007, 6.022, 1.411], [2.007, 10.037, 1.411], [-2.007, 6.022, 1.411], [0.0, 10.037, 2.822], [-4.015, 6.022, 2.822], [-4.015, 10.037, 2.822], [-4.015, 14.051, 2.822], [0.0, 2.007, 2.822], [0.0, 6.022, 2.822], [0.0, 12.044, 4.245], [-4.015, 8.029, 4.245], [-4.015, 12.044, 4.245], [0.0, 0.0, 4.245], [0.0, 4.015, 4.245], [0.0, 8.029, 4.245], [-2.0, 12.083, 5.713], [-6.028, 7.979, 5.667], [2.012, 4.011, 5.628], [2.014, 8.003, 5.636], [-2.018, 4.036, 5.722], [-2.001, 8.044, 5.645], [-6.131, 10.016, 6.981], [1.947, 6.003, 7.037], [2.013, 9.968, 7.058], [-1.914, 10.03, 7.065], [-2.067, 6.121, 7.138], [-5.943, 6.05, 7.219], [-4.07, 9.985, 8.359], [-0.01, 2.105, 8.509], [0.004, 5.935, 8.521], [-4.102, 14.146, 8.572], [0.078, 9.993, 8.549], [-2.912, 12.034, 9.148], [-4.012, 6.201, 8.719], [-2.099, 4.075, 9.879], [-6.06, 11.958, 9.928], [0.775, 7.866, 9.834], [-4.691, 8.423, 10.236], [-7.352, 8.953, 10.618], [-1.919, 9.716, 10.835], [2.97, 7.062, 10.811], [-1.856, 13.797, 11.304], [-0.426, 7.205, 12.102], [0.033, 11.655, 12.099], [-3.938, 11.706, 12.09], [0.101, 3.191, 12.524], [1.732, 9.254, 12.748], [2.071, 5.384, 13.456], [-5.35, 9.246, 13.116], [-2.172, 5.432, 13.726], [-4.921, 6.382, 14.504], [-1.744, 8.597, 13.748], [-2.082, 11.528, 14.429], [2.694, 7.865, 15.306], [-0.974, 5.712, 16.6], [-5.296, 10.528, 15.929], [-6.751, 7.223, 16.636], [-0.33, 2.743, 15.701], [-3.153, 8.218, 16.409], [-5.978, 13.325, 17.156], [0.041, 8.819, 16.359], [-6.1, 9.915, 19.11], [-0.643, 6.94, 19.425], [-3.063, 11.386, 17.778], [2.583, 8.298, 18.462], [-3.774, 4.848, 17.296], [-5.844, 13.341, 20.928], [-0.179, 10.315, 20.268], [-6.288, 6.145, 20.322], [-0.654, 3.717, 19.312], [-3.375, 8.182, 21.431]]}}, {"contact_face": "(100)", "contact_strains_percent": [-3.9, -3.9], "area_angstrom2": 64.5, "formula": "Al16As39Ga17La21", "electron_barrier_eV": 0.22, "hole_barrier_eV": 1.52, "interface_energy_J_per_m2": -3.16, "rough_electron_barriers_at_the_semiconductors_upper_and_lower_faces_from_the_field_in_its_middle_eV": [0.33, 0.11], "k_mesh": [4, 4, 1], "largest_force_eV_per_angstrom": 0.064, "relaxation_settled": true, "thickest_mixed_layer_angstrom": 6.2, "contact_atoms": 21, "contact_atoms_over_3.6_angstrom_from_the_semiconductors": 0, "structure_from_the_learned_potential": {"lattice_angstrom": [[8.029, 0.0, 0.0], [0.0, 8.029, 0.0], [0.437, -1.23, 36.862]], "species": ["As", "As", "La", "La", "La", "La", "La", "La", "La", "La", "As", "As", "As", "As", "Al", "Al", "Al", "Al", "As", "As", "As", "As", "Ga", "Ga", "Ga", "Ga", "As", "As", "As", "As", "Al", "Al", "Al", "Al", "As", "As", "As", "As", "Ga", "Ga", "Ga", "Ga", "As", "As", "As", "As", "Al", "Al", "Al", "Al", "As", "As", "As", "As", "Ga", "Ga", "Ga", "Ga", "As", "As", "As", "As", "Al", "Al", "Al", "Al", "As", "As", "As", "As", "Ga", "Ga", "Ga", "Ga", "La", "La", "La", "La", "Ga", "As", "As", "La", "La", "La", "La", "As", "As", "As", "La", "La", "La", "La", "La"], "cartesian_positions_angstrom": [[7.897, 1.983, -16.013], [8.135, 6.027, -15.532], [5.847, 4.192, -15.112], [5.767, -0.042, -15.17], [2.339, 3.959, -15.156], [2.242, 8.045, -15.446], [8.05, 2.001, -12.808], [8.056, 6.036, -12.569], [4.011, 6.04, -12.385], [4.006, 1.997, -12.427], [1.946, 0.027, -11.454], [1.957, 3.998, -11.515], [6.092, 4.0, -11.558], [6.093, 0.029, -11.527], [1.944, 2.02, -9.916], [1.971, 6.025, -9.902], [6.098, 2.025, -9.951], [6.075, 6.023, -9.936], [4.028, 2.015, -8.602], [4.03, 6.022, -8.574], [-0.002, 6.021, -8.492], [-0.004, 2.017, -8.478], [4.021, 4.005, -7.122], [4.021, 0.018, -7.128], [-0.002, 4.017, -7.047], [0.001, 8.036, -7.056], [6.01, -0.001, -5.693], [6.009, 4.015, -5.687], [2.026, -0.001, -5.696], [2.026, 4.015, -5.693], [6.022, 6.022, -4.256], [6.022, 2.007, -4.256], [2.007, 6.022, -4.256], [2.007, 2.007, -4.256], [0.0, 6.022, -2.844], [0.0, 2.007, -2.844], [4.015, 6.022, -2.844], [4.015, 2.007, -2.844], [0.0, 0.0, -1.422], [0.0, 4.015, -1.422], [4.015, 0.0, -1.422], [4.015, 4.015, -1.422], [6.022, 0.0, 0.0], [6.022, 4.015, 0.0], [2.007, 0.0, 0.0], [2.007, 4.015, 0.0], [6.022, 6.022, 1.411], [6.022, 2.007, 1.411], [2.007, 6.022, 1.411], [2.007, 2.007, 1.411], [0.0, 6.022, 2.822], [0.0, 2.007, 2.822], [4.015, 6.022, 2.822], [4.015, 2.007, 2.822], [0.0, 0.0, 4.245], [0.0, 4.015, 4.245], [4.015, 0.0, 4.245], [4.015, 4.015, 4.245], [6.013, -0.006, 5.739], [6.015, 4.005, 5.712], [2.014, 0.001, 5.663], [2.016, 4.008, 5.644], [2.025, 2.015, 7.037], [2.02, 6.011, 7.016], [5.997, 2.012, 7.138], [5.987, 5.999, 7.13], [0.072, 2.048, 8.514], [0.073, 5.945, 8.494], [3.922, 2.028, 8.602], [3.897, 5.961, 8.604], [0.579, -0.017, 9.861], [3.482, 8.02, 10.084], [0.531, 4.003, 10.126], [3.286, 3.982, 10.136], [6.034, 6.111, 10.741], [6.029, 1.975, 10.84], [1.826, 6.16, 12.069], [1.814, 1.842, 12.026], [4.195, 3.89, 12.558], [7.156, 8.047, 13.04], [2.995, 7.382, 14.493], [5.738, 5.78, 14.546], [4.964, 1.704, 14.817], [1.893, 4.605, 15.427], [0.564, 0.772, 15.571], [7.146, 3.53, 16.514], [3.159, 2.388, 17.049], [6.092, 7.511, 16.832], [4.776, 4.75, 18.249], [0.978, 2.96, 18.878], [5.628, 1.393, 18.944], [3.207, 7.478, 17.647], [8.1, 6.381, 18.672]]}, "structure_relaxed_in_r2scan": {"lattice_angstrom": [[8.029, 0.0, 0.0], [0.0, 8.029, 0.0], [0.362, -1.161, 36.998]], "species": ["As", "As", "La", "La", "La", "La", "La", "La", "La", "La", "As", "As", "As", "As", "Al", "Al", "Al", "Al", "As", "As", "As", "As", "Ga", "Ga", "Ga", "Ga", "As", "As", "As", "As", "Al", "Al", "Al", "Al", "As", "As", "As", "As", "Ga", "Ga", "Ga", "Ga", "As", "As", "As", "As", "Al", "Al", "Al", "Al", "As", "As", "As", "As", "Ga", "Ga", "Ga", "Ga", "As", "As", "As", "As", "Al", "Al", "Al", "Al", "As", "As", "As", "As", "Ga", "Ga", "Ga", "Ga", "La", "La", "La", "La", "Ga", "As", "As", "La", "La", "La", "La", "As", "As", "As", "La", "La", "La", "La", "La"], "cartesian_positions_angstrom": [[7.787, 2.016, -15.964], [8.135, 6.045, -15.594], [5.806, 4.225, -15.034], [5.746, -0.114, -15.198], [2.188, 3.926, -15.112], [2.257, 8.116, -15.596], [8.076, 1.983, -12.836], [8.076, 6.042, -12.655], [3.998, 6.06, -12.488], [4.008, 1.962, -12.6], [1.962, 0.023, -11.374], [1.982, 3.997, -11.489], [6.08, 3.991, -11.577], [6.092, 0.018, -11.533], [1.977, 2.027, -9.902], [1.978, 6.011, -9.896], [6.062, 2.023, -9.989], [6.059, 5.999, -9.98], [4.039, 2.016, -8.562], [4.037, 6.012, -8.56], [-0.019, 6.012, -8.499], [-0.02, 2.022, -8.5], [4.026, 4.01, -7.113], [4.024, 0.004, -7.129], [-0.008, 4.012, -7.066], [-0.005, 8.036, -7.087], [6.014, 0.0, -5.678], [6.012, 4.016, -5.667], [2.018, -0.0, -5.69], [2.019, 4.014, -5.682], [6.022, 6.022, -4.256], [6.022, 2.007, -4.256], [2.007, 6.022, -4.256], [2.007, 2.007, -4.256], [0.0, 6.022, -2.844], [0.0, 2.007, -2.844], [4.015, 6.022, -2.844], [4.015, 2.007, -2.844], [0.0, 0.0, -1.422], [0.0, 4.015, -1.422], [4.015, 0.0, -1.422], [4.015, 4.015, -1.422], [6.022, 0.0, 0.0], [6.022, 4.015, 0.0], [2.007, 0.0, 0.0], [2.007, 4.015, 0.0], [6.022, 6.022, 1.411], [6.022, 2.007, 1.411], [2.007, 6.022, 1.411], [2.007, 2.007, 1.411], [0.0, 6.022, 2.822], [0.0, 2.007, 2.822], [4.015, 6.022, 2.822], [4.015, 2.007, 2.822], [0.0, 0.0, 4.245], [0.0, 4.015, 4.245], [4.015, 0.0, 4.245], [4.015, 4.015, 4.245], [6.015, -0.015, 5.707], [6.016, 4.02, 5.686], [2.013, -0.002, 5.656], [2.016, 4.017, 5.639], [2.036, 2.015, 7.052], [2.017, 6.014, 7.058], [5.991, 2.014, 7.101], [5.993, 6.002, 7.144], [0.036, 2.058, 8.441], [0.06, 5.989, 8.521], [3.963, 2.039, 8.564], [3.927, 5.968, 8.583], [0.611, 0.065, 9.828], [3.447, 8.05, 10.029], [0.502, 3.963, 10.059], [3.279, 3.958, 10.135], [5.978, 6.108, 10.807], [6.027, 1.927, 10.886], [1.741, 6.207, 12.069], [1.767, 1.835, 12.212], [4.159, 3.927, 12.555], [7.156, 7.973, 13.128], [2.982, 7.456, 14.455], [5.633, 5.829, 14.633], [5.007, 1.743, 14.843], [1.823, 4.648, 15.453], [0.58, 0.901, 15.631], [7.097, 3.591, 16.673], [3.13, 2.454, 17.018], [6.069, 7.575, 16.917], [4.752, 4.826, 18.287], [0.965, 2.948, 18.988], [5.488, 1.4, 19.094], [3.138, 7.43, 17.608], [8.098, 6.562, 18.788]]}}], "notes_on_the_results": {"notes": ["in cells 1 and 2 the two interfaces together are rich in the semiconductor's anions, as the search could choose among a face's endings and add atoms; a real contact with fewer to draw on could have another barrier", "in cells 1 and 2 none of the contact's atoms is clear of the semiconductor's, so the Fermi level is the reacted layer's, which needn't be a metal", "at electron barriers under 0.18 eV the Fermi level is inside r²SCAN's own conduction band, whose electrons may hold the barrier up", "in all of its cells the two crystals have mixed, so the interface isn't abrupt: the barrier there is that of the mixed layer found, and not of the contact's own crystal and face, and the interface energy includes the heat of that reaction, as far as this thin cell and short search let it go", "the search could add or remove atoms at the chemical potentials given, as if from a reservoir, and the interface energy includes what that gained; had the two crystals been their only source, with pure elements left over or the alloy's proportions shifted, the same cells would give −2.84 J/m², or less if those elements reacted in turn", "in cells 1 and 2 the thin contact has sheared, changed its structure or lost its order, as most atoms in its middle have left its crystal's sites, and the interface energy includes what that gained", "along (001) this ordered alloy is a stack of pure planes, and the search tried only three of each face's four endings, so which parent compound's layer meets the contact, and a surplus of up to a plane, may come from that limit or from only a slight preference"]}, "run_times": ["structure search with the learned potential PET-MAD, 2 runs (93 to 137 atoms): 363 to 406 s each on 16 vCPUs (AMD EPYC, Intel Xeon).", "r²SCAN relaxation in our DFT code, 2 runs (93 to 137 atoms): 129 to 547 s each on 16 vCPUs (AMD EPYC).", "r²SCAN single point in our DFT code (137 atoms): 464 s on 60 vCPUs (AMD EPYC).", "r²SCAN single point in our DFT code (93 atoms): 122 s on 16 vCPUs (AMD EPYC)."]}